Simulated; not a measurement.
{"formula": "MgF2", "space_group": "P4_2/mnm", "property": "a dopant's or impurity's charge states, levels and formation energy", "of": {"defect": "Bi on Mg's site"}, "series": ["Guests on Mg's site in MgF2 (P4_2/mnm)", "Bi on Mg's site in different crystals"], "results": {"r²SCAN": {"method": {"name": "r²SCAN supercell at one k-point, searched from several starting structures in PBEsol, corrected for its size, and set against HSE06's band edges, with the energies of the states that are stable or nearly so from a larger supercell of 192 atoms", "program": "VASP 6.6.1 for the supercells and the alignment of the band edges, and our DFT code for the host's permittivities, gap in HSE06 and competing phases, with our own scripts for the search, the relaxations and the size correction", "known_error": "As it's run here, against 16 measured levels of s and p elements on a site (12 in Si or Ge), this method was 0.09 eV off on average, or 7% of the gap (34% at worst), where guessing mid-gap is 31% off. That passed our mark. It gave no value for 2 more. The tests of the method as it's run here weren't blind: the calculation, and our rules for which values count, were refined after results on those cases had been seen, though nothing was fitted to them. Formation energies were checked only for 8 interstitial 3d metals in Si, and were 0.43 eV (16%) from measured ones on average, and mostly too low.", "formation_energies": "They are VASP's, all raised by 0.01 eV, which is our DFT code's difference from it on single points at a charge of +1, each with its own elements. That is because VASP's PAW files here are lighter. At a charge of +2 the shifted energy still lies about 0.13 eV above our DFT code's."}, "values": {"host_band_gap_in_HSE06_eV": 9.47, "stable_charges": [2, 1, 0, -1, -2, -3], "transition_levels": [{"charges": "+2/+1", "above_valence_band_eV": 0.6, "below_conduction_band_eV": 8.86}, {"charges": "+1/0", "above_valence_band_eV": 6.83, "below_conduction_band_eV": 2.64}, {"charges": "0/-1", "above_valence_band_eV": 8.21, "below_conduction_band_eV": 1.26}, {"charges": "-1/-2", "above_valence_band_eV": 8.7, "below_conduction_band_eV": 0.77}, {"charges": "-2/-3", "above_valence_band_eV": 9.18, "below_conduction_band_eV": 0.29}], "formation_energy_with_fermi_level_at_valence_band_top_eV": {"+3": -3.65, "+2": -3.99, "+1": -3.38, "0": 3.45, "-1": 11.66, "-2": 20.35, "-3": 29.54, "-4": 39.52}, "formation_energy_with_fermi_level_in_mid_gap_eV": 1.35, "growth_for_these_energies": {"favours_the_defect": "most", "chemical_potentials_from_elements_at_0_K_eV": {"Bi": 0.0, "Mg": -4.55}, "in_equilibrium_with": ["elemental Bi", "solid BiF₃ from the Materials Project"]}, "unpaired_electrons": {"+2": 1, "+1": 0, "0": 1, "-1": 0, "-2": 1, "-3": 0}}, "bader_charges": {"method": "Bader's partition of r²SCAN's density in our DFT code, on VASP's structures and spins, in units of e. They are usually much smaller than formal charges.", "by_the_cell's_charge": {"+2": {"guest": 2.58, "atom_that_it_replaces": 1.8, "nearest_neighbours": [{"element": "F", "count": 6, "mean_charge": -0.75, "in_the_perfect_crystal": -0.9}]}, "+1": {"guest": 2.29, "atom_that_it_replaces": 1.8, "nearest_neighbours": [{"element": "F", "count": 6, "mean_charge": -0.83, "in_the_perfect_crystal": -0.9}]}, "0": {"guest": 1.62, "atom_that_it_replaces": 1.8, "nearest_neighbours": [{"element": "F", "count": 6, "mean_charge": -0.86, "in_the_perfect_crystal": -0.9}]}, "−1": {"guest": 0.9, "atom_that_it_replaces": 1.8, "nearest_neighbours": [{"element": "F", "count": 4, "mean_charge": -0.86, "in_the_perfect_crystal": -0.9}]}, "−2": {"guest": 0.18, "atom_that_it_replaces": 1.8, "nearest_neighbours": [{"element": "F", "count": 5, "mean_charge": -0.89, "in_the_perfect_crystal": -0.9}]}, "−3": {"guest": -0.55, "atom_that_it_replaces": 1.8, "nearest_neighbours": [{"element": "Mg", "count": 2, "mean_charge": 1.74, "in_the_perfect_crystal": 1.8}, {"element": "F", "count": 3, "mean_charge": -0.89, "in_the_perfect_crystal": -0.9}]}}}, "second_code": {"method": "Our DFT code repeated the stable states in r²SCAN as single points on VASP's structures and spins, with its own PAW files and its own energies of the elements. It then searched each for a lower electronic state, with the spin free and the atoms held. The structures, the band edges, any change in a larger supercell and any hydrogen-like estimate are taken from the first calculation, so those aren't checked.", "levels_above_valence_band": {"(+2/+1)": {"VASP_eV": 0.6, "dft_eV": 0.74, "difference_as_percent_of_the_gap": 1.4}, "(+1/0)": {"VASP_eV": 6.83, "dft_eV": 6.88, "difference_as_percent_of_the_gap": 0.6}, "(0/−1)": {"VASP_eV": 8.21, "dft_eV": 8.18, "difference_as_percent_of_the_gap": -0.3}, "(−1/−2)": {"VASP_eV": 8.7, "dft_eV": 8.62, "difference_as_percent_of_the_gap": -0.8}, "(−2/−3)": {"VASP_eV": 9.18, "dft_eV": 9.13, "difference_as_percent_of_the_gap": -0.5}}, "formation_energy_from_the_elements_in_mid_gap": {"VASP_eV": 5.89, "dft_eV": 5.9, "difference_as_percent": 0.2}, "search_by_charge": {"+2": "It found no state more than 0.05 eV lower.", "+1": "It found no state more than 0.05 eV lower.", "0": "It found no state more than 0.05 eV lower.", "−1": "It found no state more than 0.05 eV lower.", "−2": "It found no state more than 0.05 eV lower.", "−3": "It found no state more than 0.05 eV lower."}}, "g0w0": {"method": "Our DFT code ran G₀W₀ from r²SCAN, without spin–orbit coupling, on the host's own cell, with a k-mesh of 5×3×3, and on the defect's closed shells, with the supercell's 78 sites and one k-point. A closed shell's quasiparticle gives the level with the atoms held, and our own code corrects that for the cell's size, taking its charge as a point. VASP's energy of the relaxation that follows is added where an electron leaves, and subtracted where one arrives. A level that takes several electrons at once is the mean of its steps. These levels weren't converged in the cell's size or checked against measurements, and a d or f level can depend strongly on the functional from which G₀W₀ starts.", "host's_gap_eV": 12.54, "levels": {"(+2/+1)": {"r²SCAN's_level_as_percent_of_HSE06's_gap": 6, "G₀W₀'s_level_above_its_valence_band_eV": 1.47, "as_percent_of_its_gap": 12, "steps": [{"from_charge": 1, "to_charge": 2, "G₀W₀'s_level_with_the_atoms_held_eV": 0.7, "r²SCAN's_relaxation_energy_eV": 0.87, "change_in_a_larger_supercell_eV": -0.1}]}, "(+1/0)": {"r²SCAN's_level_as_percent_of_HSE06's_gap": 72, "G₀W₀'s_level_above_its_valence_band_eV": 8.59, "as_percent_of_its_gap": 68, "steps": [{"from_charge": 1, "to_charge": 0, "G₀W₀'s_level_with_the_atoms_held_eV": 10.5, "r²SCAN's_relaxation_energy_eV": 1.87, "change_in_a_larger_supercell_eV": -0.05}]}, "(0/−1)": {"r²SCAN's_level_as_percent_of_HSE06's_gap": 87, "G₀W₀'s_level_above_its_valence_band_eV": 10.05, "as_percent_of_its_gap": 80, "steps": [{"from_charge": -1, "to_charge": 0, "G₀W₀'s_level_with_the_atoms_held_eV": 8.02, "r²SCAN's_relaxation_energy_eV": 2.01, "change_in_a_larger_supercell_eV": 0.01}]}, "(−1/−2)": {"r²SCAN's_level_as_percent_of_HSE06's_gap": 92, "G₀W₀'s_level_above_its_valence_band_eV": 10.65, "as_percent_of_its_gap": 85, "steps": [{"from_charge": -1, "to_charge": -2, "G₀W₀'s_level_with_the_atoms_held_eV": 12.82, "r²SCAN's_relaxation_energy_eV": 2.07, "change_in_a_larger_supercell_eV": -0.1}]}, "(−2/−3)": {"r²SCAN's_level_as_percent_of_HSE06's_gap": 97, "G₀W₀'s_level_above_its_valence_band_eV": 11.13, "as_percent_of_its_gap": 89, "steps": [{"from_charge": -3, "to_charge": -2, "G₀W₀'s_level_with_the_atoms_held_eV": 9.62, "r²SCAN's_relaxation_energy_eV": 1.44, "change_in_a_larger_supercell_eV": 0.07}]}}}}, "HSE06": {"method": {"name": "HSE06 supercell at one k-point, with the atoms relaxed from where r²SCAN left them after a search in PBEsol, and also from where the other hybrid did, and corrected for its size, with r²SCAN's changes of energy in a larger supercell of 192 atoms", "program": "Our DFT code, after the semilocal runs in VASP 6.6.1, with our own scripts for the search, the relaxations and the size correction", "known_error": "As it's run here, against 18 measured levels of s and p elements on a site (13 in Si or Ge), this method was 0.08 eV off on average, or 9% of the gap (36% at worst), and mostly too high, where guessing mid-gap is 32% off. That passed our mark. The tests of the method as it's run here weren't blind: the calculation, and our rules for which values count, were refined after results on those cases had been seen, though nothing was fitted to them."}, "values": {"host_band_gap_eV": 9.47, "stable_charges": [3, 2, 1, 0, -1, -2, -3], "transition_levels": [{"charges": "+3/+2", "above_valence_band_eV": 0.06, "below_conduction_band_eV": 9.41}, {"charges": "+2/+1", "above_valence_band_eV": 0.62, "below_conduction_band_eV": 8.85}, {"charges": "+1/0", "above_valence_band_eV": 6.9, "below_conduction_band_eV": 2.56}, {"charges": "0/-1", "above_valence_band_eV": 8.12, "below_conduction_band_eV": 1.35}, {"charges": "-1/-2", "above_valence_band_eV": 8.69, "below_conduction_band_eV": 0.78}, {"charges": "-2/-3", "above_valence_band_eV": 9.07, "below_conduction_band_eV": 0.39}], "capture_of_a_carrier": {"charge_before": 0, "captures": "hole", "zero_phonon_line_eV": 6.9, "relaxation_energy_eV": 1.78, "mean_phonon_energy_meV": 52, "huang_rhys_factor": 34.5, "classical_barrier_to_nonradiative_capture_eV": 3.67, "emission_peak_if_radiative_eV": 5.12, "emission_width_at_300_K_eV": 0.82}}}, "DD-RSH-CAM": {"method": {"name": "DD-RSH-CAM supercell at one k-point, with the atoms relaxed from where r²SCAN left them after a search in PBEsol, and also from where the other hybrid did, and corrected for its size, with r²SCAN's changes of energy in a larger supercell of 192 atoms", "program": "Our DFT code, after the semilocal runs in VASP 6.6.1, with our own scripts for the search, the relaxations and the size correction", "known_error": "As it's run here, against 16 measured levels of s and p elements on a site (13 in Si or Ge), this method was 0.10 eV off on average, or 10% of the gap (42% at worst), and mostly too high, where guessing mid-gap is 31% off. That passed our mark. It gave no value for 2 more. The tests of the method as it's run here weren't blind: the calculation, and our rules for which values count, were refined after results on those cases had been seen, though nothing was fitted to them."}, "values": {"host_band_gap_eV": 14.21, "stable_charges": [3, 2, 1, 0, -1, -2, -3, -4, -5], "transition_levels": [{"charges": "+3/+2", "above_valence_band_eV": 3.66, "below_conduction_band_eV": 10.56}, {"charges": "+2/+1", "above_valence_band_eV": 3.68, "below_conduction_band_eV": 10.54}, {"charges": "+1/0", "above_valence_band_eV": 10.01, "below_conduction_band_eV": 4.21}, {"charges": "0/-1", "above_valence_band_eV": 11.24, "below_conduction_band_eV": 2.97}, {"charges": "-1/-2", "above_valence_band_eV": 12.16, "below_conduction_band_eV": 2.06}, {"charges": "-2/-3", "above_valence_band_eV": 12.37, "below_conduction_band_eV": 1.84}, {"charges": "-3/-4", "above_valence_band_eV": 13.1, "below_conduction_band_eV": 1.12}, {"charges": "-4/-5", "above_valence_band_eV": 13.63, "below_conduction_band_eV": 0.58}], "capture_of_a_carrier": {"charge_before": 0, "captures": "hole", "zero_phonon_line_eV": 10.01, "relaxation_energy_eV": 1.95, "mean_phonon_energy_meV": 54, "huang_rhys_factor": 36.2, "classical_barrier_to_nonradiative_capture_eV": 8.34, "emission_peak_if_radiative_eV": 8.06, "emission_width_at_300_K_eV": 0.86}}}}, "formation_energy_from_the_elements_in_mid_gap": {"about": "The guest comes from its element at 0 K, and any atom that it replaces returns to its own, so no compound limits their chemical potentials. The Fermi level is in the middle of HSE06's gap, and each method has its own lowest charge there. The elements have r²SCAN's structures and magnetic orders in each method, but for weak moments and moves worth under 0.05 eV, and any change that r²SCAN found in a larger supercell is added in each. Unless it's noted otherwise, the r²SCAN and rev-vdW-DF2 values are VASP's, shifted by our DFT code's difference from it on single points in r²SCAN. The HSE06 value comes from the same code and supercells as its levels, with no dispersion forces. The rev-vdW-DF2 value comes from single points in VASP on r²SCAN's structures and spins, at each charge within 0.5 eV of the lowest in r²SCAN. HSE06's and rev-vdW-DF2's formation energies haven't been checked against measurements.", "r²SCAN": {"program": "VASP, shifted towards our DFT code", "charge": 1, "energy_eV": 5.9}, "HSE06": {"program": "our DFT code", "charge": 1, "energy_eV": 5.99, "by_charge_with_fermi_level_at_valence_band_top_eV": {"+3": 0.58, "+2": 0.64, "+1": 1.26, "0": 8.16, "−1": 16.28, "−2": 24.97, "−3": 34.04}}, "rev-vdW-DF2": {"program": "VASP, shifted towards our DFT code", "charge": 1, "energy_eV": 5.79}, "agreement": {"on_the_sign": "they agree", "spread_eV": 0.2, "spread_as_percent_of_the_mean_size": 3}}, "explaining_quantities": {"about": "These are for the first supercell, and the charges that came out stable, except those whose energy is only an estimate. Each functional relaxes from the last one's structure, and stops once it's predicted to gain under 8 meV more (16 in r²SCAN, after its first step), so distances may be a few hundredths of an Å off its own minimum, or still the last one's. One k-point can split bonds that should be equal, by as much as 6% for a soft centre in a narrow gap, and so a splitting of that size doesn't show a real distortion. A guest's move off its site may be false too. Orbitals are Kohn–Sham ones at the supercell's one k-point, which misses the band edges, and count from that functional's own valence-band top with no correction for the cell's charge, so they aren't transition levels. The nearest atoms needn't all be bonded.", "host_band_edges_on_r²SCAN's_structure_with_the_mean_potentials_aligned": {"r²SCAN": {"valence_band_top_eV": 0.0, "conduction_band_bottom_eV": 8.05}, "HSE06": {"valence_band_top_eV": -1.13, "conduction_band_bottom_eV": 8.34}}, "host_static_permittivity_in_r²SCAN_principal_values": [4.6, 5.4, 5.4], "r²SCAN": {"moments_and_shares": "within VASP's atomic spheres", "nearest_atoms_of_the_replaced_atom_Å": {"F": [1.98, 1.98, 1.99, 1.99, 1.99, 1.99]}, "by_charge": {"+2": {"no_atom_moved_in_this_functional": true, "nearest_atoms_Å": {"F": [2.13, 2.13, 2.15, 2.15, 2.15, 2.16]}, "guest_off_its_site_Å": 0.03, "largest_move_of_a_host_atom_Å": 0.2, "the_cell's_moment_μB": 1, "moment_on_the_guest_μB": 0.19, "highest_filled_orbital": {"eV": -0.03, "percent_on_the_guest": 25}, "lowest_empty_orbital": {"eV": 0.58, "percent_on_the_guest": 28}}, "+1": {"no_atom_moved_in_this_functional": true, "nearest_atoms_Å": {"F": [2.2, 2.2, 2.23, 2.24, 2.25, 2.25]}, "guest_off_its_site_Å": 0.17, "largest_move_of_a_host_atom_Å": 0.36, "the_cell's_moment_μB": 0, "highest_filled_orbital": {"eV": 0.52, "percent_on_the_guest": 24}, "lowest_empty_orbital": {"eV": 6.7, "percent_on_the_guest": 71}}, "0": {"nearest_atoms_Å": {"F": [2.27, 2.28, 2.37, 2.39, 2.39, 2.41]}, "guest_off_its_site_Å": 0.01, "largest_move_of_a_host_atom_Å": 0.47, "the_cell's_moment_μB": 1, "moment_on_the_guest_μB": 0.57, "highest_filled_orbital": {"eV": 5.63, "percent_on_the_guest": 74}, "lowest_empty_orbital": {"eV": 7.26, "percent_on_the_guest": 74}}, "-1": {"nearest_atoms_Å": {"F": [2.27, 2.29, 2.34, 2.35, 2.9, 2.95]}, "guest_off_its_site_Å": 0.05, "largest_move_of_a_host_atom_Å": 1.06, "the_cell's_moment_μB": 0, "highest_filled_orbital": {"eV": 5.97, "percent_on_the_guest": 77}, "lowest_empty_orbital": {"eV": 7.78, "percent_on_the_guest": 68}}, "-2": {"nearest_atoms_Å": {"F": [2.3, 2.45, 2.68, 2.72, 2.78], "Mg": [2.9]}, "guest_off_its_site_Å": 0.85, "largest_move_of_a_host_atom_Å": 2.24, "the_cell's_moment_μB": 1, "moment_on_the_guest_μB": 0.57, "highest_filled_orbital": {"eV": 5.65, "percent_on_the_guest": 73}, "lowest_empty_orbital": {"eV": 7.11, "percent_on_the_guest": 73}}, "-3": {"nearest_atoms_Å": {"F": [2.37, 2.55, 2.87, 3.0], "Mg": [2.84, 2.88]}, "guest_off_its_site_Å": 0.98, "largest_move_of_a_host_atom_Å": 2.43, "the_cell's_moment_μB": 0, "highest_filled_orbital": {"eV": 6.03, "percent_on_the_guest": 75}, "lowest_empty_orbital": {"eV": 7.81, "percent_on_the_guest": 69}}}}, "HSE06": {"moments_and_shares": "Hirshfeld's and Voronoi's, in our DFT code", "nearest_atoms_of_the_replaced_atom_Å": {"F": [1.98, 1.98, 1.99, 1.99, 1.99, 1.99]}, "by_charge": {"+3": {"nearest_atoms_Å": {"F": [1.98, 1.98, 1.99, 1.99, 1.99, 2.0]}, "guest_off_its_site_Å": 0.0, "largest_move_of_a_host_atom_Å": 0.25, "the_cell's_moment_μB": 0, "highest_filled_orbital": {"eV": -0.22, "percent_on_the_guest": 0}, "lowest_empty_orbital": {"eV": 2.68, "percent_on_the_guest": 31}}, "+2": {"nearest_atoms_Å": {"F": [2.1, 2.1, 2.12, 2.12, 2.12, 2.12]}, "guest_off_its_site_Å": 0.03, "largest_move_of_a_host_atom_Å": 0.21, "the_cell's_moment_μB": 1, "moment_on_the_guest_μB": 0.27, "highest_filled_orbital": {"eV": 0.78, "percent_on_the_guest": 28}, "lowest_empty_orbital": {"eV": 2.39, "percent_on_the_guest": 29}}, "+1": {"nearest_atoms_Å": {"F": [2.18, 2.19, 2.22, 2.22, 2.23, 2.23]}, "guest_off_its_site_Å": 0.16, "largest_move_of_a_host_atom_Å": 0.34, "the_cell's_moment_μB": 0, "highest_filled_orbital": {"eV": 1.17, "percent_on_the_guest": 26}, "lowest_empty_orbital": {"eV": 8.37, "percent_on_the_guest": 45}}, "0": {"nearest_atoms_Å": {"F": [2.25, 2.26, 2.35, 2.37, 2.38, 2.39]}, "guest_off_its_site_Å": 0.02, "largest_move_of_a_host_atom_Å": 0.45, "the_cell's_moment_μB": 1, "moment_on_the_guest_μB": 0.64, "highest_filled_orbital": {"eV": 6.51, "percent_on_the_guest": 51}, "lowest_empty_orbital": {"eV": 8.79, "percent_on_the_guest": 47}}, "-1": {"nearest_atoms_Å": {"F": [2.26, 2.27, 2.33, 2.33, 2.9, 2.92]}, "guest_off_its_site_Å": 0.04, "largest_move_of_a_host_atom_Å": 1.04, "the_cell's_moment_μB": 0, "highest_filled_orbital": {"eV": 6.79, "percent_on_the_guest": 55}, "lowest_empty_orbital": {"eV": 9.38, "percent_on_the_guest": 40}}, "-2": {"nearest_atoms_Å": {"F": [2.28, 2.47, 2.7, 2.74, 2.82], "Mg": [2.86]}, "guest_off_its_site_Å": 0.91, "largest_move_of_a_host_atom_Å": 2.23, "the_cell's_moment_μB": 1, "moment_on_the_guest_μB": 0.62, "highest_filled_orbital": {"eV": 6.27, "percent_on_the_guest": 51}, "lowest_empty_orbital": {"eV": 8.37, "percent_on_the_guest": 48}}, "-3": {"nearest_atoms_Å": {"F": [2.34, 2.55, 2.86, 2.96], "Mg": [2.8, 2.84]}, "guest_off_its_site_Å": 1.0, "largest_move_of_a_host_atom_Å": 2.42, "the_cell's_moment_μB": 0, "highest_filled_orbital": {"eV": 6.75, "percent_on_the_guest": 51}, "lowest_empty_orbital": {"eV": 9.26, "percent_on_the_guest": 42}}}}, "DD-RSH-CAM": {"moments_and_shares": "Hirshfeld's and Voronoi's, in our DFT code", "nearest_atoms_of_the_replaced_atom_Å": {"F": [1.99, 1.99, 1.99, 1.99, 1.99, 1.99]}, "by_charge": {"+3": {"nearest_atoms_Å": {"F": [1.93, 1.94, 1.94, 1.95, 1.95, 1.95]}, "guest_off_its_site_Å": 0.01, "largest_move_of_a_host_atom_Å": 0.25, "the_cell's_moment_μB": 0, "highest_filled_orbital": {"eV": -0.22, "percent_on_the_guest": 0}, "lowest_empty_orbital": {"eV": 8.25, "percent_on_the_guest": 35}}, "+2": {"nearest_atoms_Å": {"F": [2.06, 2.07, 2.08, 2.08, 2.08, 2.09]}, "guest_off_its_site_Å": 0.03, "largest_move_of_a_host_atom_Å": 0.2, "the_cell's_moment_μB": 1, "moment_on_the_guest_μB": 0.32, "highest_filled_orbital": {"eV": 2.37, "percent_on_the_guest": 35}, "lowest_empty_orbital": {"eV": 7.46, "percent_on_the_guest": 36}}, "+1": {"nearest_atoms_Å": {"F": [2.2, 2.2, 2.22, 2.22, 2.23, 2.23]}, "guest_off_its_site_Å": 0.15, "largest_move_of_a_host_atom_Å": 0.34, "the_cell's_moment_μB": 0, "highest_filled_orbital": {"eV": 2.26, "percent_on_the_guest": 33}, "lowest_empty_orbital": {"eV": 12.86, "percent_on_the_guest": 46}}, "0": {"nearest_atoms_Å": {"F": [2.25, 2.26, 2.38, 2.38, 2.38, 2.38]}, "guest_off_its_site_Å": 0.0, "largest_move_of_a_host_atom_Å": 0.45, "the_cell's_moment_μB": 1, "moment_on_the_guest_μB": 0.66, "highest_filled_orbital": {"eV": 8.1, "percent_on_the_guest": 54}, "lowest_empty_orbital": {"eV": 13.37, "percent_on_the_guest": 48}}, "-1": {"nearest_atoms_Å": {"F": [2.26, 2.3, 2.33, 2.34, 2.93, 2.96]}, "guest_off_its_site_Å": 0.03, "largest_move_of_a_host_atom_Å": 1.0, "the_cell's_moment_μB": 0, "highest_filled_orbital": {"eV": 8.6, "percent_on_the_guest": 58}, "lowest_empty_orbital": {"eV": 13.99, "percent_on_the_guest": 40}}, "-2": {"nearest_atoms_Å": {"F": [2.25, 2.52, 2.75, 2.76, 2.82], "Mg": [2.9]}, "guest_off_its_site_Å": 0.92, "largest_move_of_a_host_atom_Å": 2.23, "the_cell's_moment_μB": 1, "moment_on_the_guest_μB": 0.64, "highest_filled_orbital": {"eV": 8.03, "percent_on_the_guest": 51}, "lowest_empty_orbital": {"eV": 12.99, "percent_on_the_guest": 48}}, "-3": {"nearest_atoms_Å": {"F": [2.32, 2.67, 2.91, 3.01], "Mg": [2.78, 2.83]}, "guest_off_its_site_Å": 1.06, "largest_move_of_a_host_atom_Å": 2.43, "the_cell's_moment_μB": 0, "highest_filled_orbital": {"eV": 8.61, "percent_on_the_guest": 53}, "lowest_empty_orbital": {"eV": 13.79, "percent_on_the_guest": 44}}, "-4": {"nearest_atoms_Å": {"Mg": [2.72, 2.76, 3.09, 3.13], "F": [2.98, 3.01, 3.06, 3.07, 3.07, 3.34, 3.36, 3.38]}, "guest_off_its_site_Å": 1.12, "largest_move_of_a_host_atom_Å": 3.02, "the_cell's_moment_μB": 1, "moment_on_the_guest_μB": 0.67, "highest_filled_orbital": {"eV": 8.91, "percent_on_the_guest": 51}, "lowest_empty_orbital": {"eV": 13.53, "percent_on_the_guest": 50}}, "-5": {"nearest_atoms_Å": {"Mg": [2.79, 2.83, 2.84, 2.87, 2.9, 3.19, 3.2], "F": [2.93, 3.0, 3.01, 3.16, 3.19]}, "guest_off_its_site_Å": 1.73, "largest_move_of_a_host_atom_Å": 1.45, "the_cell's_moment_μB": 0, "highest_filled_orbital": {"eV": 8.6, "percent_on_the_guest": 51}, "lowest_empty_orbital": {"eV": 15.25, "percent_on_the_guest": 2}}}}}, "structure": {"host": {"relaxed_in": "r²SCAN", "relaxed_by": "our DFT code", "cell": {"a": 4.619, "c": 3.045}, "sites": [["Mg", "2a", 0, 0, 0], ["F", "4f", 0.303, 0.303, 0]], "starting_structure": "a measured one from the Crystallography Open Database"}, "defect_in_r²SCAN": {"supercell_vectors_Å": [[9.239, 0.0, -3.045], [0.0, 4.619, -9.134], [4.619, 9.239, 0.0]], "the_16_nearest_atoms_from_the_guest_by_charge_Å": {"+2": [["F", -1.49, -1.52, 0.01], ["F", 1.55, 1.46, 0.0], ["F", 0.97, -0.96, -1.67], ["F", 0.97, -0.96, 1.67], ["F", -0.94, 0.92, 1.71], ["F", -0.94, 0.93, -1.71], ["Mg", 0.03, -0.03, -3.24], ["Mg", 0.03, -0.03, 3.25], ["F", -1.32, 3.05, 0.01], ["F", -3.11, 1.31, 0.01], ["F", 1.37, -3.12, -0.01], ["F", 3.17, -1.37, -0.01], ["F", 1.42, 1.37, 3.01], ["F", -1.37, -1.42, -3.01], ["F", 1.45, 1.36, -3.01], ["F", -1.39, -1.41, 3.01]], "+1": [["F", -1.72, -1.37, 0.01], ["F", 1.41, 1.69, 0.0], ["F", 0.89, -0.86, 1.86], ["F", 0.9, -0.86, -1.86], ["F", -1.05, 1.06, 1.68], ["F", -1.05, 1.06, -1.68], ["F", 1.21, -2.92, 0.0], ["F", 2.99, -1.18, 0.0], ["Mg", -0.13, 0.14, 3.21], ["Mg", -0.12, 0.15, -3.22], ["Mg", 2.29, -2.23, 1.57], ["Mg", 2.29, -2.24, -1.58], ["F", -1.48, 3.25, 0.0], ["F", -3.28, 1.48, 0.01], ["F", -1.53, -1.27, -3.03], ["F", -1.56, -1.26, 3.02]], "0": [["F", 1.8, 1.4, -0.01], ["F", -1.79, -1.41, -0.01], ["F", -1.08, 0.87, 1.92], ["F", 1.08, -0.88, 1.94], ["F", 1.08, -0.89, -1.94], ["F", -1.09, 0.86, -1.97], ["Mg", -0.01, -0.01, 3.25], ["Mg", 0.01, -0.01, -3.27], ["F", -3.17, 1.34, -0.01], ["F", 3.17, -1.35, -0.01], ["F", -1.42, 3.16, 0.0], ["F", 1.42, -3.17, -0.02], ["Mg", 2.35, -2.3, 1.54], ["Mg", -2.36, 2.29, -1.56], ["Mg", -2.37, 2.31, 1.55], ["F", 1.39, 1.45, 3.05]], "-1": [["F", -1.45, -1.75, 0.05], ["F", 1.55, 1.69, -0.08], ["F", -0.94, 1.0, 1.89], ["F", 1.02, -1.0, -1.87], ["F", -0.71, 1.55, -2.35], ["F", 0.97, -1.47, 2.36], ["Mg", 0.06, -0.06, 3.19], ["Mg", 0.05, 0.06, -3.2], ["F", -3.18, 1.42, 0.02], ["F", -1.36, 3.21, 0.03], ["F", 1.46, -3.22, -0.02], ["F", 3.26, -1.43, -0.02], ["Mg", -2.24, 2.32, -1.55], ["F", -1.39, -1.37, -3.05], ["Mg", -2.32, 2.33, 1.55], ["F", 1.49, 1.36, 3.04]], "-2": [["F", 0.7, -1.95, -1.0], ["F", -0.54, 1.63, 1.74], ["F", -0.45, 1.82, -1.91], ["F", 1.78, -0.28, 2.04], ["F", 1.89, -0.08, -2.03], ["Mg", -1.83, -1.63, 1.54], ["Mg", -1.84, -1.73, -1.56], ["F", 1.99, 2.26, -0.02], ["Mg", 0.54, 0.7, 3.08], ["Mg", 0.57, 0.73, -3.1], ["F", -0.84, -0.78, -3.09], ["F", -0.88, -0.73, 3.13], ["F", -2.7, 2.07, -0.01], ["F", -0.4, -3.04, 1.53], ["Mg", 2.72, -1.71, -1.48], ["F", -3.18, -0.26, -1.56]], "-3": [["F", 0.72, -1.93, -1.16], ["F", -0.59, 1.8, 1.71], ["Mg", -1.81, -1.5, 1.59], ["F", 1.99, 0.06, -2.08], ["Mg", -1.87, -1.52, -1.57], ["F", -0.37, 2.23, -1.97], ["F", 2.09, 0.12, 2.19], ["F", 1.99, 2.41, -0.01], ["Mg", 0.53, 0.88, -2.96], ["Mg", 0.53, 0.83, 2.99], ["F", -0.86, -0.64, -3.16], ["F", -0.9, -0.58, 3.21], ["F", -0.49, -3.01, 1.59], ["Mg", 2.7, -1.58, -1.49], ["F", 2.26, -2.69, 0.3], ["F", -2.75, 2.27, -0.01]]}}}, "notes": {"on all the methods": ["Charges from +3 to −5 were calculated, in a supercell of 78 atoms whose images lie 9.7 Å apart. There, at one mean-value k-point, away from Γ, VASP relaxed 108 defect structures with PBEsol, and then, with r²SCAN, the best at each charge that the defect held. A relaxation stops, often at its first step in the second functional, once it is predicted to gain under 4 meV more in the first or 8 meV in the second (16 after its first step), and that gain is counted. One that runs out of steps may have up to 50 meV left. The size correction (after Kumagai and Oba) uses a static permittivity of 4.6 to 5.4 by axis. Of the structures in PBEsol, 60 began from random distortions, at charges of +3, +2, +1, 0, −1, −2 and −3, and one of these came to no usable end. Where PBEsol left other forms near the best there, the lowest few were relaxed in r²SCAN too. Last, ten in PBEsol began from the best structure of a nearby charge. That stage found no clearly lower state that is counted. Since the first supercell's size can decide between close structures, six more of them, at charges of +2, +1, −2 and −3, were relaxed in r²SCAN in a larger one too. No clearly lower state came of that.", "Only the nearest neighbours are listed, so longer bonds may be left out.", "Every value leaves out spin–orbit coupling, which in r²SCAN hardly changes the host's gap.", "The host was relaxed with its symmetry kept. On a coarser k-mesh that both codes took, VASP's gap with the supercell's PAW files differs from our DFT code's in HSE06 by −0.035 eV (−0.4%), and in DD-RSH-CAM by −0.087 eV (−0.6%). The conduction-band bottom is set by our DFT code's gap, so depths below it from VASP's cells would change by as much against VASP's own.", "DD-RSH-CAM's share of exact exchange comes from the electronic permittivity in r²SCAN, and wasn't made self-consistent. Fitted to the screening in the random-phase approximation on r²SCAN's bands, its inverse range is 1.53 Å⁻¹.", "The search can still miss a lower structure. In 91 settled defects of a random sample, twelve further random starting structures at each charge that they held lowered the least energy at some Fermi level by over 0.1 eV in 11, in r²SCAN's first supercell. The median of those falls was 0.4 eV (17% of the gap), and the largest 1.9 eV. Counting unstable charges too, 27 of 424 states fell by over 0.1 eV. This record's values include no such further random structures.", "To scale any error here, 0.1 eV is 1.1% of this crystal's gap in HSE06. The tests and other runs of ours that the methods' notes cite mostly used earlier builds of the programs."], "on r²SCAN": ["Aligned by the mean electrostatic potential, HSE06's valence-band top lies 1.13 eV below r²SCAN's, and its conduction-band bottom 0.29 eV above r²SCAN's, whose gap is 8.05 eV with the supercell's settings. Unless it is said below, a deep level stays put while those edges move, so its depth changes by that edge's shift.", "With r²SCAN, VASP also relaxed the states that are stable or nearly so in a larger supercell, of 192 atoms whose images lie 13.1 Å apart, and corrected them likewise. That changed their energies by +0.12 eV at +2, +0.02 eV at +1, −0.02 eV at 0, −0.01 eV at −1, −0.12 eV at −2 and −0.05 eV at −3. The results include those changes, while the structures and the relaxation that follows a capture are the first cell's. Any other charge takes the change of the nearest one that was repeated. Counting from the valence-band top, the first cell alone gave (+2/+1) at 0.70 eV; (+1/0) at 6.88 eV; (0/−1) at 8.20 eV; (−1/−2) at 8.80 eV; (−2/−3) at 9.12 eV. A still larger cell might move (+2/+1) and (−1/−2) by up to as much again, either way.", "At a charge of +2, with one unpaired electron and 91% of the atoms' spin on one Bi and six F, it has 6 F at 2.13 to 2.16 Å, where Mg had 6 F at 1.99 Å. At a charge of +1, it has 6 F at 2.20 to 2.25 Å, where Mg had 6 F at 1.99 Å. At a charge of 0, with one unpaired electron and 77% of the atoms' spin on one Bi, it has 6 F at 2.27 to 2.41 Å, where Mg had 6 F at 1.99 Å. At a charge of −1, it has 4 F at 2.27 to 2.35 Å, where Mg had 6 F at 1.99 Å (of which 2 F are now 2.90 to 2.95 Å away), and 2 F atoms have moved 1.0 to 1.1 Å away from the defect's site. At a charge of −2, with one unpaired electron and 77% of the atoms' spin on one Bi, it has 5 F at 2.30 to 2.78 Å, where Mg had 6 F at 1.99 Å (of which 1 F is now 3.01 Å away), and lies 0.9 Å off the site, and one F atom has moved 2.2 Å off its site.", "Of that relaxation, 0.66 eV is the correction for the cell's size, mostly for the ions' polarisation beyond it. The motion and its forces are only those within the cell. By the forces that set off that motion, the phonons' mean energy is 51 meV, and so the Huang–Rhys factor is 37. That makes the band 0.73 eV wide at half its height in the cold, and 0.84 eV at 300 K. The two states' parabolas cross 3.3 eV up, which is the classical barrier to capture without light. Any error in HSE06's gap passes into these energies. Stiff modes rule the phonons' mean energy, so the Huang–Rhys factor is a lower bound. The hole is taken from its band's edge, though by this method it first traps itself in this crystal, by 1.42 eV, which would lower the zero-phonon line by as much. In our tests of an earlier version of this method in GaN, emission peaks were 0.15 to 0.9 eV too low, or 4 to 26% of its gap.", "Spin–orbit coupling is left out, and could move a level in the 6p shell of Bi by half an eV or more, though hardly one in its 6s shell. That near the conduction-band bottom, and at so high a charge, (−2/−3) may not lie in the gap at all, given the error of the correction for the cell's size.", "With the Fermi level at the valence-band top, the formation energy is 49.90 eV at a charge of −5. By these runs that charge is never stable, and in a larger cell the defect may not keep it.", "F₂ is taken as no richer than at 1000 K and 1 bar, and all else is at 0 K. With the Fermi level less than 3.38 eV above the valence-band top its energy is below zero, so it would form until it had pushed the Fermi level back.", "At a charge of +3 and −4, where it isn't stable, the last carriers may be the band's own, which only so small a cell holds near the defect. The size correction reaches 4.4 eV in the first supercell, so the energy at a charge of +3, +2, −3 and −4 is less sure. The level (+2/+1) lies inside r²SCAN's own valence band, and would leave the gap if it moved with that edge to HSE06's. The level (−2/−3) lies inside r²SCAN's own conduction band, and would leave the gap if it moved with that edge to HSE06's. By this method, the last hole at a charge of +2 is bound hardly more deeply, if at all, than one that traps itself in the perfect crystal, which gains 1.42 eV with its self-interaction avoided. So it may belong or pass to the host, and that charge may not be stable. Its structure at a charge of −3 isn't described here, and may differ by bonds that are broken or made. HSE06 often makes so wide a gap too narrow, by a few tenths of an eV or, in the widest, by over 2 eV, so levels may lie further from one edge or both than is given, and one just inside the true gap may be missed. The edges' error also passes into the formation energies of charged states, and of those with a shallow or localised carrier.", "The chemical potentials rest on energies at 0 K in r²SCAN, by our DFT code, of the elements, the host and any competing phases, each relaxed within its symmetry and searched for lower magnetic states in small cells. Those phases were picked from lists of known and predicted crystals by earlier calculations and learned potentials' estimates, so one may have been missed. Unmeasured cells that seem to be only the host with a little of the guest weren't counted."], "on HSE06": ["Our DFT code then relaxed the perfect cell and 13 of the defect's structures in HSE06, on the same lattice. The perfect cell's atoms hardly moved. The valence-band top and the gap of 9.47 eV are HSE06's by our DFT code for the crystal's own cell, whose atoms were relaxed likewise, but on a k-mesh and with its symmetry kept. That hardly changed the gap.", "At each structure's end our DFT code searched for a lower electronic state, with the net spin free. The atoms were held in that search, so it can miss a state that is lower only once they have moved. For the states that count it found none more than 0.03 eV lower.", "At a charge of −1 the defect was also relaxed from the structure and spin that it has in DD-RSH-CAM, which gave no clearly lower state that it holds tightly. At a charge of −5 the defect was also relaxed from the structure and spin that it has in DD-RSH-CAM, which gave no clearly lower state that it holds tightly. At a charge of −4 the defect was also relaxed from the structure and spin that it has in DD-RSH-CAM, which gave no clearly lower state that it holds tightly. At a charge of −3 the defect was also relaxed from the structure and spin that it has in DD-RSH-CAM, which gave no clearly lower state that it holds tightly.", "With r²SCAN, VASP also relaxed the states that are stable or nearly so in a larger supercell, of 192 atoms whose images lie 13.1 Å apart, and corrected them likewise. That changed their energies by +0.12 eV at +2, +0.02 eV at +1, −0.02 eV at 0, −0.01 eV at −1, −0.12 eV at −2 and −0.05 eV at −3. HSE06 wasn't run in that cell, and its energies at those charges are given the same changes. A still larger cell might move a level by up to as much again, either way. Any other charge takes the change of the nearest one that was repeated.", "As the Fermi level rises through the gap, the defect's charge goes from +3 to +2, then +1, then 0, then −1, then −2, then −3. (+3/+2) lies 0.06 eV above the valence-band top and 9.41 eV below the conduction-band bottom. (+2/+1) lies 0.62 eV above the valence-band top and 8.85 eV below the conduction-band bottom. (+1/0) lies 6.90 eV above the valence-band top and 2.56 eV below the conduction-band bottom. (0/−1) lies 8.12 eV above the valence-band top and 1.35 eV below the conduction-band bottom. (−1/−2) lies 8.69 eV above the valence-band top and 0.78 eV below the conduction-band bottom. (−2/−3) lies 9.07 eV above the valence-band top and 0.39 eV below the conduction-band bottom.", "At a charge of +3, it has 6 F at 1.99 Å, where Mg had 6 F at 1.99 Å. At a charge of +2, with one unpaired electron and 95% of the atoms' spin on one Bi and six F, it has 6 F at 2.10 to 2.12 Å, where Mg had 6 F at 1.99 Å. At a charge of +1, it has 6 F at 2.18 to 2.23 Å, where Mg had 6 F at 1.99 Å. At a charge of 0, with one unpaired electron and 64% of the atoms' spin on one Bi, it has 6 F at 2.25 to 2.39 Å, where Mg had 6 F at 1.99 Å. At a charge of −1, it has 4 F at 2.26 to 2.33 Å, where Mg had 6 F at 1.99 Å (of which 2 F are now 2.90 to 2.92 Å away), and 2 F atoms have moved 1.0 Å away from the defect's site.", "The defect's own relaxation in HSE06 gained 0.23 eV at +3, 0.07 eV at +2, 0.01 eV at +1, 0.02 eV at 0, 0.02 eV at −1, 0.01 eV at −2, 0.03 eV at −3, 0.02 eV at −4 and 0.02 eV at −5.", "At a charge of 0 the defect can capture a hole from the valence-band top, which frees 6.90 eV. The atoms then move, by 3.8 amu^½ Å in mass-weighted distance, and give 1.78 eV to phonons, so the emission peaks at 5.12 eV. Of that relaxation, 0.67 eV is the correction for the cell's size, mostly for the ions' polarisation beyond it. The motion and its forces are only those within the cell. By the forces that set off that motion, the phonons' mean energy is 52 meV, and so the Huang–Rhys factor is 35. That makes the band 0.71 eV wide at half its height in the cold, and 0.82 eV at 300 K. The two states' parabolas cross 3.7 eV up, which is the classical barrier to capture without light. Any error in HSE06's gap passes into these energies. Stiff modes rule the phonons' mean energy, so the Huang–Rhys factor is a lower bound. This hybrid's light, as it's calculated here, wasn't checked against measurement.", "Spin–orbit coupling is left out, and could move a level in the 6p shell of Bi by half an eV or more, though hardly one in its 6s shell. That near the valence-band top, and at so high a charge, (+3/+2) may not lie in the gap at all, given the error of the correction for the cell's size.", "In the study in r²SCAN, the last hole at a charge of +3 and +2 is bound hardly more deeply, if at all, than one that traps itself in the perfect crystal, which gains 1.42 eV with its self-interaction avoided. So it may belong or pass to the host, and those charges may not be stable. HSE06 often makes so wide a gap too narrow, by a few tenths of an eV or, in the widest, by over 2 eV, so levels may lie further from one edge or both than is given, and one just inside the true gap may be missed."], "on DD-RSH-CAM": ["Our DFT code then relaxed the perfect cell and twelve of the defect's structures in DD-RSH-CAM, on the same lattice. The perfect cell's atoms moved by up to 0.01 Å, which gained 0.03 eV, and the defect's structures were given the same moves beforehand. The valence-band top and the gap of 14.21 eV are DD-RSH-CAM's by our DFT code for the crystal's own cell, whose atoms were relaxed likewise, but on a k-mesh and with its symmetry kept. That widened the gap by 0.01 eV. DD-RSH-CAM's share of exact exchange falls from 100% at short range to 51% at long range, which is the inverse of the crystal's electronic permittivity, and is half way between at 0.3 Å.", "At each structure's end our DFT code searched for a lower electronic state, with the net spin free. The atoms were held in that search, so it can miss a state that is lower only once they have moved. For the states that count it found none more than 0.03 eV lower.", "At a charge of −1 the defect was also relaxed from the structure and spin that it has in HSE06, which gave no clearly lower state that it holds tightly. At a charge of −4 the defect was also relaxed from the structure and spin that it has in HSE06, which gave no clearly lower state that it holds tightly. At a charge of −3 the defect was also relaxed from the structure and spin that it has in HSE06, which gave no clearly lower state that it holds tightly.", "With r²SCAN, VASP also relaxed the states that are stable or nearly so in a larger supercell, of 192 atoms whose images lie 13.1 Å apart, and corrected them likewise. That changed their energies by +0.12 eV at +2, +0.02 eV at +1, −0.02 eV at 0, −0.01 eV at −1, −0.12 eV at −2 and −0.05 eV at −3. DD-RSH-CAM wasn't run in that cell, and its energies at those charges are given the same changes. A still larger cell might move a level by up to as much again, either way. Any other charge takes the change of the nearest one that was repeated.", "As the Fermi level rises through the gap, the defect's charge goes from +3 to +2, then +1, then 0, then −1, then −2, then −3, then −4, then −5. (+3/+2) lies 3.66 eV above the valence-band top and 10.56 eV below the conduction-band bottom. (+2/+1) lies 3.68 eV above the valence-band top and 10.54 eV below the conduction-band bottom. (+1/0) lies 10.01 eV above the valence-band top and 4.21 eV below the conduction-band bottom. (0/−1) lies 11.24 eV above the valence-band top and 2.97 eV below the conduction-band bottom. (−1/−2) lies 12.16 eV above the valence-band top and 2.06 eV below the conduction-band bottom. (−2/−3) lies 12.37 eV above the valence-band top and 1.84 eV below the conduction-band bottom. (−3/−4) lies 13.10 eV above the valence-band top and 1.12 eV below the conduction-band bottom. (−4/−5) lies 13.63 eV above the valence-band top and 0.58 eV below the conduction-band bottom.", "That puts (+2/+1) 8.86 eV, (+1/0) 2.64 eV, (0/−1) 1.26 eV, (−1/−2) 0.77 eV and (−2/−3) 0.29 eV below HSE06's conduction-band bottom.", "At a charge of +3, it has 6 F at 1.94 Å, where Mg had 6 F at 1.99 Å. At a charge of +2, with one unpaired electron and 31% of the atoms' spin on one Bi, it has 6 F at 2.08 Å, where Mg had 6 F at 1.99 Å. At a charge of +1, it has 6 F at 2.20 to 2.23 Å, where Mg had 6 F at 1.99 Å. At a charge of 0, with one unpaired electron and 66% of the atoms' spin on one Bi, it has 6 F at 2.25 to 2.38 Å, where Mg had 6 F at 1.99 Å. At a charge of −1, it has 4 F at 2.26 to 2.34 Å, where Mg had 6 F at 1.99 Å (of which 2 F are now 2.93 to 2.96 Å away), and 2 F atoms have moved 1.0 Å away from the defect's site.", "The defect's own relaxation in DD-RSH-CAM gained 0.82 eV at +3, 0.27 eV at +2, 0.03 eV at +1, 0.04 eV at 0, 0.12 eV at −1, 0.15 eV at −2, 0.18 eV at −3, 0.20 eV at −4 and 0.23 eV at −5.", "At a charge of 0 the defect can capture a hole from the valence-band top, which frees 10.01 eV. The atoms then move, by 3.5 amu^½ Å in mass-weighted distance, and give 1.95 eV to phonons, so the emission peaks at 8.06 eV. Of that relaxation, 0.70 eV is the correction for the cell's size, mostly for the ions' polarisation beyond it. The motion and its forces are only those within the cell. By the forces that set off that motion, the phonons' mean energy is 54 meV, and so the Huang–Rhys factor is 36. That makes the band 0.76 eV wide at half its height in the cold, and 0.86 eV at 300 K. The two states' parabolas cross 8.3 eV up, which is the classical barrier to capture without light. Any error in DD-RSH-CAM's gap passes into these energies. Stiff modes rule the phonons' mean energy, so the Huang–Rhys factor is a lower bound. This hybrid's light, as it's calculated here, wasn't checked against measurement.", "Spin–orbit coupling is left out, and could move a level in the 6p shell of Bi by half an eV or more, though hardly one in its 6s shell. At a charge of −5 the correction for the cell's size is 8.2 eV. It takes the charge as a point, and hasn't been tested here at so high a charge, so what rests on that state is less sure than usual.", "The charges +2 and −2 are stable by 0.10 eV at most, which is within this method's error, so they may not all be stable. In the study in r²SCAN, the last hole at a charge of +3 and +2 is bound hardly more deeply, if at all, than one that traps itself in the perfect crystal, which gains 1.42 eV with its self-interaction avoided. So it may belong or pass to the host, and those charges may not be stable. In our tests on seven alkali halides, DD-RSH-CAM's gap was within 0.45 eV of the measured one in five, and 0.8 and 1.3 eV too wide in the two fluorides. So this gap may be too wide, and levels may lie nearer one edge or both than is given."]}, "run_times": ["HSE06 single point, with a search for lower states, in our DFT code, 2 runs (78 atoms): 103 to 225 s each on 8 vCPUs (AMD EPYC).", "HSE06 relaxation, with a search for lower states, in our DFT code, 15 runs (78 atoms): 119 to 1,267 s each on 8 vCPUs (AMD EPYC, Intel Xeon).", "HSE06 band edges of the host in our DFT code (6 atoms): 5 s on 16 vCPUs (AMD EPYC).", "HSE06 relaxation of the host's own cell in our DFT code (6 atoms): 10 s on 8 vCPUs (AMD EPYC).", "HSE06 band edges of the host in our DFT code (6 atoms): 11 s on 8 vCPUs (AMD EPYC).", "DD-RSH-CAM single point, with a search for lower states, in our DFT code, 2 runs (78 atoms): 157 to 546 s each on 8 vCPUs (AMD EPYC).", "DD-RSH-CAM relaxation, with a search for lower states, in our DFT code, 15 runs (78 atoms): 270 to 2,670 s each on 8 vCPUs (AMD EPYC, Intel Xeon).", "DD-RSH-CAM band edges of the host in our DFT code (6 atoms): 10 s on 16 vCPUs (AMD EPYC).", "DD-RSH-CAM relaxation of the host's own cell in our DFT code (6 atoms): 80 s on 8 vCPUs (Intel Xeon).", "DD-RSH-CAM band edges of the host in our DFT code (6 atoms): 14 s on 8 vCPUs (AMD EPYC).", "HSE06 single point of a reference in our DFT code, 2 runs (2 atoms): 24 to 30 s each on 8 vCPUs (AMD EPYC).", "r²SCAN single point, with a search for lower states, in our DFT code, 7 runs (78 atoms): 30 to 108 s each on 8 vCPUs (AMD EPYC, Intel Xeon).", "r²SCAN single point of a reference in our DFT code, 2 runs (2 atoms): 4 to 11 s each on 8 vCPUs (AMD EPYC, Intel Xeon).", "G₀W₀ of the host in our DFT code (6 atoms): 6 s on 16 vCPUs (AMD EPYC).", "G₀W₀ of a doped supercell in our DFT code, 3 runs (78 atoms): 149 to 324 s each on 16 vCPUs (AMD EPYC)."]}